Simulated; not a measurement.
{"step": "RuH2(PF3)4* + H* → RuH(PF3)4* + H2*", "covered_by": "H*, 22 in the cell, or 13.6 a nm²", "face": "RuAl(100)", "about": "Part of a network of reactions for the thermal atomic layer deposition of RuAl on itself. The slab was cut from the crystal at rev-vdW-DF2's lattice (a = 2.993 Å), and is 8.8 Å thick, with its lowest 57% of atoms held and Al outermost. In rev-vdW-DF2 it had the lowest surface energy of 8 endings of 5 low-index faces that aren't polar, each in its smallest cell, at chemical potentials midway between those of the film's equilibria with its two neighbouring solids. In rev-vdW-DF2's tests of this slab with Cl, CO and an adatom, a finer k-mesh than the energies' moved an energy of adsorption by up to 0.02 eV (0.9%), a wider cell (where the site was the same) by 0.02 eV (0.9%), and more held layers by 0.02 eV (1.2%), where the percentages are of those energies' mean size.", "method": "Plane-wave PAW DFT in our DFT code. rev-vdW-DF2 made the structures and vibrations, from starts that learned potentials proposed, and r²SCAN+rVV10, optB88-vdW and RPBE are single points on those structures. optB88-vdW is close kin to rev-vdW-DF2, so their agreement shows little. RPBE has no dispersion, so it binds large fragments too weakly, to the slab and to each other. A star marks what is adsorbed. Energies are electronic, with no zero-point energy unless they say so. PET-MAD ran with D3 dispersion. The slab is Al72Ru54, with its lowest 72 atoms held, in a cell of 1.61 nm² by 27.5 Å, with a dipole correction. Its k-mesh is 2×2 shifted for structures and 3×3 for energies, which are extrapolated from a Gaussian smearing of 0.2 eV. Each energy had a search for lower electronic states. rev-vdW-DF2's also tested for a magnet, and the other methods have spin only where it found one. In a bond or a structure the slab's atoms are marked (s) and the layer's (l), and z is from the slab's highest atom under the layer alone. Atoms count as bonded within 1.22 times the sum of their covalent radii plus 0.1 Å, and hollows of different stacking aren't told apart. Wavenumbers are with the slab held still, so by the reduced mass the stretch of a bond to one of its atoms is too low, by up to about half where that atom is much the lighter. The layer is held still too, so the stretch of a heavy atom's bond to one of its light atoms can be several times too low. The layer's copies are spectators, and whatever the equation names is added to them. Every structure has that same count, which stay whole on the slab but are arranged anew, and its energy is taken against the layer alone, as its own search arranged it, which needn't be the lowest way. What is added can squeeze the spectators into the rest of a small cell, which can cost more than on a wide face at this coverage. Only a metal atom that is added, bare or in a complex, may bond to spectators, and not if one of its ligands is their like. Any other bond to one counts as another species, and so as another step. Whether such a layer would form, or last at a process's temperature, isn't tested here. Each reactant and product is at its lowest found, in a cell of its own with the whole layer. But RuH2(PF3)4* was sought by landing the free molecule, so a lower form may lie behind a barrier. A path may pass through such a form, and the values still count from the given one.", "the_layer_alone_in_rev-vdW-DF2": {"copies_by_their_bonds": {"H to 1 Ru": 13, "H to 1 Al": 9}}, "search": "The learned potential PET-MAD began 18 scans and 40 guesses with the bonds half made, tried tops in 80 further arrangements of the spectators, and refined the lowest. DFT tried 2 of its lowest paths, and a lower one may exist. Moves between sites, of the spectators too, are taken to be faster than the step.", "known_errors": ["Against 15 barriers of small molecules on Ru, Rh, Ir and NiAl, derived from measurements (three are those of functionals that match molecular beams, one of them RPBE), the mean absolute error was 0.41 eV (46% of the mean size) in rev-vdW-DF2, 0.50 (55%) in r²SCAN+rVV10, 0.35 (39%) in optB88-vdW and 0.16 (18%) in RPBE. On average rev-vdW-DF2 put the 7 from the gas 0.56 eV (77%) too low, the 5 splittings on the surface 0.29 eV (31%) too low and the 3 recombinations 0.28 eV (22%) too high. In rev-vdW-DF2, 29 differences between them of over 0.2 eV (0.87 on average) were 58% off, and 86% had the right sign. So rev-vdW-DF2 missed our pass mark (0.2 eV and 25%, with differences under 50% off and 85% right in sign). RPBE met it. Trends between faces are barely tested. No measured case had a halogen, a precursor or a large ligand, or was on Mo or a silicide.", "In all 26 whole reactions that were checked against tabulated enthalpies (of metal halides, carbonyls and RuO₄), all four methods put the way from the gaseous precursor to the film too far uphill, by a mean 1.6 to 1.9 eV a molecule (47% to 57% of the mean size). Their spread doesn't show this error, and how it's shared among the steps is unknown.", "That check is of clean faces. Among spectators only two values were checked, water's binding among O on Ru and CO's barrier to burning among O on Rh (with 0.44 of a layer, against the measured 0.5), and the mean absolute error was 0.18 eV (20% of the mean size) in rev-vdW-DF2, 0.33 (37%) in r²SCAN+rVV10, 0.18 (21%) in optB88-vdW and 0.27 (30%) in RPBE. These are too few for a pass.", "A lower arrangement may exist. A fragment that is no step's reactant has seldom had such a start.", "Of 161 random states and tops on covered faces, a search twice as long from another seed found one lower by over 0.1 eV for 29 (18%), by 1.12 eV at most, and only a higher one for 25. It found one for 1 of the 2 that had none.", "In 14 random cases with no spin in the narrower cells, VASP's r²SCAN+rVV10 gave the saddles' heights over their two ends within 0.008 eV of this program's on average (1.0% of their mean size), and 0.04 eV at worst."], "outcome": "The top is a saddle that was converged on DFT's forces, with a negative curvature along its mode. DFT relaxations from its two sides gave the structures before and after it. Those could stop at 0.05 eV/Å, so either may be a shelf and no true minimum.", "top_above_the_reactants_eV": {"covered": {"rev-vdW-DF2": 0.29, "r²SCAN+rVV10": 0.34, "optB88-vdW": 0.32, "RPBE": 0.42, "range": "0.13 eV, 38% of their mean size (0.05 eV without RPBE)"}}, "rise_of_the_top_from_the_clean_face_eV": {"rev-vdW-DF2": -0.62, "r²SCAN+rVV10": -0.62, "optB88-vdW": -0.77, "RPBE": -0.13, "range": "0.64 eV, 120% of their mean size (0.15 eV without RPBE)", "signs": "agree"}, "rates": {"about": "By transition-state theory, at kT/h over the highest in free energy of the top and the two sides, with no tunnelling, diffusion or count of equivalent paths. Where two fragments meet, a constant is per site, and is to be multiplied by both coverages. The adsorbate's atoms vibrate harmonically on a rigid slab, with imaginary modes and those under 50 cm⁻¹ raised to that, which understates the entropy of what is loosely bound. They leave out the layer's own vibrations and the entropy of its arrangements. The products apart have no energy here, so no rise to them is counted.", "°C": [200, 300, 400], "forward": {"rev-vdW-DF2_zero_point_change_to_the_top_eV": -0.11, "rev-vdW-DF2_prefactor_over_the_top_at_300_°C_per_s": "3.8e+12", "log10_rate_constant_per_s": {"rev-vdW-DF2": [10.6, 11.0, 11.3], "r²SCAN+rVV10": [10.0, 10.5, 10.9], "optB88-vdW": [10.3, 10.7, 11.0], "RPBE": [9.2, 9.8, 10.3], "range": [1.4, 1.2, 1.0], "range_without_RPBE": [0.6, 0.5, 0.4]}}}, "in_rev-vdW-DF2": {"apart": {"RuH2(PF3)4*": "F to 1 Al (×2)", "H*": "H to 1 Al"}, "along_the_path": {"before": {"eV_against_the_top_on_the_structures_mesh": -0.21, "parting_Ru1–H18_Å": 1.64, "forming_H18–H20_Å": 2.45, "bonded": "F to 1 Al (×2); H to 1 Al (×2)"}, "top": {"eV_against_the_top_on_the_structures_mesh": 0.0, "parting_Ru1–H18_Å": 1.86, "forming_H18–H20_Å": 1.13, "bonded": "F to 1 Al (×2); H to 1 Al (×2)"}, "after": {"eV_against_the_top_on_the_structures_mesh": -0.66, "parting_Ru1–H18_Å": 3.53, "forming_H18–H20_Å": 0.77, "bonded": "F to 1 Al (×3); H to 1 Al"}}, "at_the_top": {"bonds_to_the_slab_Å": {"F13–Al(s)": [2.14], "F14–Al(s)": [2.37], "H19–Al(s)": [1.85], "H20–Al(s)": [1.73]}, "own_bonds_Å": {"Ru1–P3": 2.27, "F2–P3": 1.58, "P3–F4": 1.57, "P3–F5": 1.61, "Ru1–P7": 2.24, "F6–P7": 1.57, "P7–F8": 1.57, "P7–F9": 1.57, "Ru1–P11": 2.25, "F10–P11": 1.56, "P11–F12": 1.56, "P11–F13": 1.63, "Ru1–P15": 2.23, "F14–P15": 1.63, "P15–F16": 1.57, "P15–F17": 1.58, "Ru1–H18": 1.86, "Ru1–H19": 1.7}, "bader_charge_e": -1.01, "bader_charges_e": {"Ru1": 0.09, "F2": -0.79, "P3": 2.37, "F4": -0.78, "F5": -0.83, "F6": -0.79, "P7": 2.4, "F8": -0.79, "F9": -0.78, "F10": -0.78, "P11": 2.37, "F12": -0.78, "F13": -0.86, "F14": -0.85, "P15": 2.33, "F16": -0.78, "F17": -0.81}, "work_function_eV": {"the_layer_alone": 5.13, "with_it": 4.82}, "wavenumbers_cm-1": "593i 18 22 23 30 37 42 47 56 62 69 77 79 88 98 103 171 172 181 197 199 209 210 213 217 284 290 295 323 333 341 343 356 364 378 384 471 472 484 504 512 573 613 650 685 740 744 807 816 829 839 844 856 869 878 888 912 937 1406 1818", "to_the_nearest_spectators_Å": ["F13–H(l) 2.60", "H20–H(l) 2.67", "F13–H(l) 2.67"], "structure_Å": "Ru1 0.00 0.00 3.27; F2 -0.74 -3.11 4.22; P3 -1.36 -1.78 3.65; F4 -2.63 -1.69 4.57; F5 -2.08 -2.44 2.37; F6 -0.53 1.41 6.21; P7 0.51 0.56 5.38; F8 0.75 -0.59 6.43; F9 1.79 1.41 5.68; F10 -2.88 1.39 4.03; P11 -1.56 1.63 3.23; F12 -1.26 3.07 3.74; F13 -2.29 2.02 1.83; F14 2.06 -2.33 2.10; P15 1.96 -1.04 3.07; F16 2.62 -1.71 4.33; F17 3.26 -0.32 2.52; H18 1.05 1.25 2.37; H19 -0.34 -0.32 1.64; H20 1.69 1.79 1.60; Al(s) -2.20 1.85 -0.30; Al(s) 1.98 -2.36 -0.27; Al(s) -0.18 -0.21 -0.20; Al(s) 1.89 1.85 -0.11; H(l) -2.28 4.03 0.18; H(l) 1.98 4.05 0.20; H(l) -4.40 1.90 0.20"}}, "notes": ["Some of the clean face's values are from a cell of another width."], "doubts": ["Some of these results are doubtful; see the notes after them."], "notes_on_the_results": {"doubts": ["In rev-vdW-DF2 1 of 6 starts of RuH2(PF3)4* didn't stay as they were. The lowest of those became RuH2(PF2)2(PF3)2* + 2 F*, 1.98 eV below the given state, which may be short-lived.", "On PET-MAD 11 of 56 starts of RuH2(PF3)4* broke up, so it may split where it reaches the slab, as most of those starts put it in a ready hole in the layer. Its state is only the lowest that stayed whole."]}, "run_times": ["a search for a fragment's layers with the learned potential PET-MAD (164 atoms): 2,407 s on 16 vCPUs (Intel Xeon).", "anneals by molecular dynamics, and relaxations with a learned potential, and not DFT (148 atoms): 83 s on one shared H100.", "relaxations with a learned potential, and not DFT (148 atoms): 1 s on one shared H100.", "rev-vdW-DF2 relaxation of a slab in our DFT code, 4 runs (148 atoms): 71 to 135 s each on 16 vCPUs (AMD EPYC, Intel Xeon).", "rev-vdW-DF2 single point on a slab in our DFT code, with a search for lower electronic states, 4 runs (148 to 168 atoms): 49 to 952 s each on 16 vCPUs (AMD EPYC, Intel Xeon).", "a search for a fragment's poses with the learned potential PET-MAD (145 atoms): 1,086 s on 16 vCPUs (AMD EPYC).", "a search for a step's saddles with the learned potential PET-MAD, 2 runs (146 to 168 atoms): 3,181 to 10,338 s each on 16 vCPUs (Intel Xeon).", "a search for a fragment's poses among spectators with the learned potential PET-MAD (167 atoms): 1,010 s on 16 vCPUs (Intel Xeon).", "rev-vdW-DF2 search for a saddle and its ends in our DFT code, with the learned potential PET-MAD choosing the steps (168 atoms): 4,855 s on 16 vCPUs (Intel Xeon).", "r²SCAN+rVV10 single point on a slab in our DFT code, with a search for lower electronic states, 2 runs (148 to 168 atoms): 610 to 641 s each on 16 vCPUs (Intel Xeon).", "optB88-vdW single point on a slab in our DFT code, with a search for lower electronic states, 2 runs (148 to 168 atoms): 128 to 239 s each on 16 vCPUs (Intel Xeon).", "RPBE single point on a slab in our DFT code, with a search for lower electronic states, 2 runs (148 to 168 atoms): 53 to 69 s each on 16 vCPUs (AMD EPYC).", "rev-vdW-DF2 force constants of an adsorbate by finite differences in our DFT code, 4 runs (168 atoms): 725 to 1,063 s each on 16 vCPUs (Intel Xeon)."]}